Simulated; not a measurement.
{"formula": "RhPt4In", "space_group": "C2/m", "property": "optical response and colour of a metal", "method": {"name": "r²SCAN", "program": "dft", "known_error": "In our tests on 21 metals, its reflectance near 633 nm missed the measured one by 4 percentage points in the median, but by 19 to 28 in copper, TiN and AuAl₂, and in an earlier test by 38 in VN."}, "notes": ["The spectrum is that of independent particles, without local fields or spin–orbit coupling. The free electrons' damping isn't calculated, but taken as 0.1 eV. The transitions between bands are smeared by 0.1 eV, and their lifetimes, which would smooth peaks and dips, are left out.", "A reflectance is a flat surface's at normal incidence, and the colour is that of its mirror reflection in daylight. They and ε are means over polarisations. The film is free-standing and has that mean ε, and the sunlight is AM1.5G. The sphere is far smaller than the wavelength, and a value for a range is a mean over photon energy.", "The lowest plasmon is taken as the first energy at which ε₁ rises through zero with an ε₂ under 2, or under 5 if that zero is sharp. The strongest peak of energy loss can lie far higher. Over 8 eV ε₁ often grazes zero, so the plasmon can be many eV wide, and another zero could have counted. Its energy hasn't been tested against measurement."], "values": {"unscreened_plasma_energy_of_free_electrons_eV": 4.39, "least_unscreened_plasma_energy_over_polarisations_eV": 3.62, "polarisation_of_plasmon_and_onset": "in the direction in which the crystal conducts best", "lowest_plasmon_eV": 23.77, "interband_onset_eV": null, "reflectance_percent": {"450 nm": 63, "550 nm": 67, "633 nm": 69, "650 nm": 69}, "permittivity_at_633_nm": {"ε1": -13, "ε2": 25}, "interband_ε2": {"0.5 eV": 114, "0.75 eV": 86, "1 eV": 63, "1.25 eV": 52, "1.5 eV": 38, "2 eV": 24, "3 eV": 12, "5 eV": 5.5}, "plasmonic_quality_−ε1/ε2_at_633_nm": 0.53, "colour_CIELAB": {"L*": 86, "a*": 0, "b*": 3, "C*": 3}, "sunlight_absorbed_by_an_opaque_piece_percent": 29, "daylight_through_a_10_nm_film_percent": 18, "width_of_hyperbolic_range_eV": 0.0, "absorption_of_a_small_sphere_in_water_um2_per_um3": {"400 to 700 nm": 14, "700 to 1350 nm": 3.0}, "mean_interband_ε2_from_800_to_2500_nm": 67}, "structure": {"cell": {"a": 8.814, "b": 3.996, "c": 5.585, "beta": 107.23}, "sites": [["Rh", "2a", 0, 0, 0], ["Pt", "4i", 0.3328, 0, 0.1605], ["Pt", "4i", 0.3336, 0, 0.6723], ["In", "2c", 0, 0, 0.5]], "relaxed_in": "r²SCAN", "starting_structure": "a calculated one from the Alexandria database"}, "ground_state": {"method": "r²SCAN", "program": "dft", "energy_above_hull_meV_per_atom": 54, "magnetic_order": "none"}, "notes_on_the_results": {"notes": ["The free electrons' plasma energy is 4.39 eV (4.9 perpendicular to the ab plane, 4.6 along b and 3.6 along a). The plasmon is given for light polarised in the direction in which the crystal conducts best. That polarisation's ε₁ first rises through zero at 5.59 eV, but with an ε₂ of 5.3 that is too damped to count as a plasmon. The lowest zero that is sharp, or has little loss, is the plasmon at 23.77 eV.", "For light polarised in the direction in which the crystal conducts best, the ε₂ of the transitions between bands is already over 1 at 0.3 eV, the lowest energy that is looked at, so no onset is given. A clear window, in which it stays under 1 just above the plasmon, is looked for only where the plasmon lies under 5 eV.", "At 633 nm, depending on the polarisation, the reflectance runs from 64 to 71%, a contrast of 7 points.", "The absorption of a small sphere of it in water has no strong, clear peak between 0.5 and 5 eV, but rises to 77 μm² per μm³ by 5 eV. The sphere's plasmon needs ε₁ near −3.5 and a small ε₂.", "From 5.14 eV to 6.36 eV, ε₁ is negative for one polarisation and positive for another, and that is the widest of several such stretches. But to count as hyperbolic it has to be larger in size than ε₂ in both, and no such range is 0.05 eV wide. Within that stretch it comes nearest at 6.16 eV, where ε is −0.40 + 5.3i at 52° from c and 0.42 + 5.5i at 35° from a."]}, "run_times": {"this_property": ["r²SCAN single point with independent-particle optics (6 atoms, 648 k-points, 324-point k-mesh for the optics, 106 bands, k·p interpolation between the k-points): 75 s on 4 vCPUs (AMD EPYC)."]}}